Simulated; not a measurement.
{"formula": "HoZn5", "space_group": "P6_3/mmc", "property": "Bader charges", "method": {"name": "r²SCAN, with Bader's analysis of the density", "program": "our DFT code", "known_error": "In our tests on ten compounds of lanthanides with 4f in the core, our DFT code's charge on the lanthanide was 0.03 to 0.08 e higher than VASP's, and no other element's differed by more."}, "notes": ["Sites are numbered by element in the order of the structure's list, and are given only where an element's atoms differ by 0.05 e or more.", "A Bader charge is not an oxidation state: in a salt it's usually smaller, and in an alloy it also counts how the atoms share the space.", "Our own script averages the atoms' charges, and gives any maximum of the density on a bond between two like atoms of a non-metal or metalloid to those atoms.", "Electrons between the atoms, as in an electride, count as an atom's unless the density has a maximum there.", "The remaining notes are on the crystal's structure and ground state.", "Ho is calculated as trivalent, with its 4f electrons held in the core, so their moment and levels are left out. Its PAW file is pslibrary's, regenerated with an added f projector that was set by agreement with VASP."], "caution": "The crystal's structure or ground state is in some doubt; see the notes after the results.", "structure": {"cell": {"a": 8.767, "c": 8.899}, "sites": [["Ho", "6h", 0.1886, 0.3772, 0.25], ["Zn", "2a", 0, 0, 0], ["Zn", "4f", "1/3", "2/3", 0.014], ["Zn", "6g", 0.5, 0, 0], ["Zn", "6h", 0.5682, 0.1364, 0.25], ["Zn", "12k", 0.1613, 0.3226, 0.5929]], "relaxed_in": "r²SCAN", "starting_structure": "a calculated one from the Open Quantum Materials Database"}, "values": {"mean_charges_e": {"Ho": 1.52, "Zn": -0.3}, "charges_of_unlike_sites_e": {"Zn1": -0.1, "Zn2": -0.46, "Zn3": -0.36, "Zn4": -0.24, "Zn5": -0.29}, "mean_basin_volumes_Å3": {"Ho": 17.2, "Zn": 16.3}}, "ground_state": {"method": "r²SCAN", "program": "our DFT code", "energy_above_hull_meV_per_atom": 13, "magnetic_order_without_4f_moments": "none"}, "notes_on_the_results": {"notes": ["The remaining notes are on the crystal's structure and ground state.", "The crystal lies 13 meV per atom above another structure of this formula, one built by analogy in space group P6/mmm."]}, "run_times": {"this_property": ["Our DFT code, r²SCAN single point with Bader charges (36 atoms, 6×6×6 k-mesh): 62 s on 16 vCPUs (Intel Xeon)."]}}